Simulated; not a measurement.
{"formula": "PbMgSi2O6", "space_group": "C2/c", "property": "orbital make-up of the electronic states", "method": {"name": "r²SCAN, with Löwdin's projections of the states", "program": "our DFT code", "known_error": "In our tests on 61 crystals, our DFT code and VASP agreed within 0.05 eV on a centre and 1 point on a share nine times in ten, but another choice of orbitals often changes a share by 10 to 60% of itself, and typically moves a centre by 0.1 eV, or by 0.3 for an early metal's d and 0.7 for a metal's p."}, "notes": ["Our DFT code projects the states on free atoms' orbitals, made orthogonal by Löwdin's method, and our own script averages over energy, so counts and shares are approximate.", "A shell's centre is the mean energy of the middle 80% of its filled states, over all its element's atoms, and its marks are the means around their 10% and 90% points. Its count includes its share of the bonds, so a formally empty shell has one too.", "What a shell has below the lowest energy that is counted, as in the 2s bands of N, O and F, is left out, so its count can be short.", "Energies are from the valence-band top, and states are counted down to −12 eV, or −17 for Pb 6s. A shell may have gaps between its marks, so its centre is a mean and needn't be a level. Weight in a distant band can pull a mark far out, and the centre too.", "The shares of the highest filled and the lowest empty state are means over any states that are degenerate with them. Those within 0.3 eV can differ, since a flatter band nearby can outweigh that state.", "The rest of the states lies in shells that aren't named, such as most elements' outer s, or in no orbital, as between the atoms. Most metals' empty p shells aren't projected on, so their neighbours' counts and shares take in part of that weight.", "These states are calculated without spin–orbit coupling, which would split Pb 6p.", "The remaining notes are on the crystal's structure and ground state.", "The gap in r²SCAN is typically 20 to 30% too narrow, by our tests.", "With spin–orbit coupling a gap in r²SCAN is usually too narrow, so it needn't be nearer the real one than the gap without."], "structure": {"cell": {"a": 9.913, "b": 9.239, "c": 5.342, "beta": 105.07}, "sites": [["Pb", "4e", 0, 0.2072, 0.25], ["Mg", "4e", 0, 0.5957, 0.25], ["Si", "8f", 0.2179, 0.0897, 0.7859], ["O", "8f", 0.1129, 0.4204, 0.135], ["O", "8f", 0.1452, 0.2442, 0.7117], ["O", "8f", 0.1619, 0.0144, 0.0224]], "relaxed_in": "r²SCAN", "starting_structure": "a calculated one from the Alexandria database"}, "values": {"filled_shells": {"Pb 6s": {"electrons_per_atom": 1.9, "centre_eV": -4.92, "lower_mark_eV": -7.4, "upper_mark_eV": -0.3}, "Pb 6p": {"electrons_per_atom": 0.9, "centre_eV": -3.53, "lower_mark_eV": -5.5, "upper_mark_eV": -1.3}, "Si 3p": {"electrons_per_atom": 0.9, "centre_eV": -5.09, "lower_mark_eV": -7.7, "upper_mark_eV": -2.3}, "O 2p": {"electrons_per_atom": 5.2, "centre_eV": -3.17, "lower_mark_eV": -6.6, "upper_mark_eV": -1.1}}, "shares_within_0.3_eV_of_the_valence_band_top_percent": {"O 2p": 71, "Pb 6s": 24, "Pb 6p": 2, "Si 3p": 1, "the rest": 3}, "shares_within_0.3_eV_of_the_conduction_band_bottom_percent": {"Pb 6p": 75, "O 2p": 11, "Si 3p": 1, "the rest": 13}, "shares_of_the_highest_filled_state_percent": {"O 2p": 74, "Pb 6s": 21, "Pb 6p": 2, "the rest": 3}, "shares_of_the_lowest_empty_state_percent": {"Pb 6p": 75, "O 2p": 10, "the rest": 15}}, "ground_state": {"method": "r²SCAN", "program": "our DFT code", "energy_above_hull_meV_per_atom": 12, "magnetic_order": "none"}, "run_times": {"this_property": ["Our DFT code, r²SCAN single point with density of states (20 atoms, 80 k-points, 891-point k-mesh for the density of states): 48 s on 16 vCPUs (Intel Xeon)."]}}